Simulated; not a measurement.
{"material": "amorphous Zr₂Al₂O₇", "defect": "interstitial Br", "method": "These results are calculated by density functional theory, in the hybrid HSE06 unless a key names another functional. The film is modelled by 6 periodic cells, with no surface, which were chosen from 8 for a low energy and a wide gap. First the learned potential PET-MAD-S 1.6 quenched them from the melt at about 60 K/ps, with springs to keep hot anions from pairing. r²SCAN then aged each by keeping whichever of over 100 local disturbances lowered it, and r²SCAN+rVV10 relaxed it to zero stress. Plain r²SCAN then relaxed its atoms once more. Each site is a random hollow of a cell. The film only relaxes about the defect, and isn't melted or annealed with it, so an impurity that was there during growth may be bonded otherwise. The search can move the defect by a bond or more, and to another place at each charge. Our plane-wave PAW DFT code relaxed each charge at fixed volume and spin, first in r²SCAN (500 eV) from distorted starts and from the neighbouring charges' structures, and then in HSE06 (450 eV) from the best of those, at Γ. Spin–orbit coupling and zero-point motion are left out. Charged cells have Kumagai and Oba's correction, and vertical levels that of Gake et al., both in our own code, with the film's dielectric constants from perturbation theory in r²SCAN, at Γ in one to three of its cells.", "known_error": "In our tests, mostly on vacancies, H and main-group guests in oxides and nitrides, a site's thermodynamic level in HSE06 moved by 0.05 eV in VASP at the same structures (root mean square), by 0.2 in a cell four times as large, and by 0.2 with 60% more starts, which moved a mean of six sites by 0.1. Most hardly moved, and a few by 1 eV or more. Those starts moved HSE06's vertical levels by 0.4 eV, and formation energies in both HSE06 and r²SCAN by 0.2, apart from two sites in Si₃N₄. Where we compared them, HSE06's gaps of such cells lay from about 1.5 eV under measured ones (SiO₂ and AlN) to about 1 over (Nb₂O₅), so whether a level near an edge is in a real film's gap isn't settled.", "check_against_measurements": "In HSE06, eleven vertical levels in amorphous oxides were 0.9 eV from measured absorption, photoemission and detrapping energies (root mean square), which misses our bar of 0.6, though an absorption also has the attraction that these leave out. The error in a change was 1.2 eV, against 2.1 for predicting none. HSE06's thermodynamic levels in two silicate glasses failed against redox potentials in melts: under 80% of pairs were in order, and changes were worse than predicting none. A melt compensates each charge and these cells don't, and the errors follow the defect's charge, by about 1 eV for each unit.", "definitions": "A level is the Fermi level at which two relaxed charges are equal in energy, whatever barrier lies between them. A vertical level keeps the atoms of its first charge, and has no attraction between electron and hole. Each method's edges are its own highest filled and lowest empty levels of the same cell with nothing added. They can be tail states, and they and the film's own traps can lie on the miscoordinated atoms that a fast quench leaves. U is the level at which a charge gains an electron less that at which it loses one. It is given only at sites where every carrier is on or beside the defect, so its mean needn't be the difference of the mean levels. A carrier counts as spread if under about half of it lies in a sphere of 15 atoms' volume. So small a cell can't hold a shallow, hydrogen-like state. A state with no unpaired electron is spin-restricted. Each method has its own state of each charge, which is the lowest that it found, except that one with a spread carrier has to be 0.7 eV lower to count, and one with a carrier trapped elsewhere 0.5 eV. Charges that weren't tried can be lower, as the film itself can trap further carriers. A bond is any contact within 0.45 Å of the covalent radii's sum that no third atom bridges at over 80°. Formation energies have the Fermi level at the method's own valence edge, and exchange atoms with solid Br₂. They leave out what the glass itself gained, where undoing the defect shows a gain. An atom's spin or share is that in its Voronoi cell.", "charges_tried": ["+1", "0", "−1"], "site": "2 of 6", "place_angstrom": [2.23, 2.4, 0.64], "the_host_cells_atoms_by_number_of_bonds_in_r2scan": {"Al": {"4": 7, "5": 10, "6": 3}, "O": {"2": 1, "3": 44, "4": 24, "5": 1}, "Zr": {"5": 1, "6": 4, "7": 10, "8": 5}}, "structure_before_relaxing_made_from_the_r2scan_host": {"lattice_angstrom": [[10.906, -0.056, -0.169], [-0.057, 10.584, 0.031], [-0.17, 0.031, 10.558]], "positions_angstrom": {"Al1": [3.55, 3.93, 9.39], "Al2": [6.1, 5.06, 1.66], "Al3": [6.37, 8.73, 8.16], "Al4": [2.34, 6.41, 5.36], "Al5": [7.37, 2.56, -0.12], "Al6": [3.26, 8.27, 7.89], "Al7": [9.19, 10.02, 7.3], "Al8": [7.34, 7.09, 10.39], "Al9": [6.21, 3.18, 7.43], "Al10": [3.85, 9.82, 2.45], "Al11": [1.69, 1.82, 9.35], "Al12": [5.55, 7.2, 3.31], "Al13": [10.15, 10.46, 10.35], "Al14": [8.52, 5.2, 7.94], "Al15": [10.39, 1.71, 5.35], "Al16": [9.75, 10.48, 2.83], "Al17": [2.32, 9.44, 0.17], "Al18": [3.51, 9.02, 5.2], "Al19": [0.51, 7.87, 9.12], "Al20": [1.7, 11.08, 6.83], "O21": [8.63, 7.05, 11.61], "O22": [9.28, 9.27, 5.56], "O23": [7.06, 4.76, 7.01], "O24": [3.32, 0.02, 4.25], "O25": [10.43, 8.75, 7.73], "O26": [4.67, 5.93, 2.3], "O27": [8.99, 6.41, 6.73], "O28": [6.18, 1.02, -0.25], "O29": [7.41, 1.8, 1.68], "O30": [6.36, 7.21, 7.3], "O31": [5.49, 0.22, 2.3], "O32": [6.04, 6.27, 0.26], "O33": [1.94, 3.55, 8.69], "O34": [9.99, 4.17, 8.03], "O35": [9.24, 3.93, 2.27], "O36": [2.39, 9.46, 6.8], "O37": [4.09, 9.04, 0.71], "O38": [6.7, 1.2, 4.71], "O39": [6.93, 7.88, 4.49], "O40": [4.21, 8.38, 3.57], "O41": [0.64, 4.02, 0.69], "O42": [9.15, 10.62, 1.08], "O43": [0.5, 9.16, -0.08], "O44": [4.7, 9.33, 8.39], "O45": [0.96, 0.86, 5.25], "O46": [6.14, 3.69, 0.49], "O47": [4.06, 6.75, 8.67], "O48": [0.84, 3.34, 3.15], "O49": [7.54, 2.78, 8.6], "O50": [1.65, 8.02, 4.74], "O51": [10.92, 3.38, 5.59], "O52": [9.26, 1.2, 6.61], "O53": [9.32, 6.59, 4.29], "O54": [0.67, 1.4, 7.9], "O55": [0.88, 6.72, 7.64], "O56": [3.35, 5.02, 0.09], "O57": [2.49, 0.24, 9.57], "O58": [-0.05, 6.53, 10.08], "O59": [3.41, 3.38, 2.35], "O60": [6.54, 8.3, 1.95], "O61": [11.32, 0.77, 2.28], "O62": [11.07, 1.51, 10.19], "O63": [7.11, 5.95, 2.95], "O64": [2.27, 8.2, 9.41], "O65": [4.89, 4.11, 8.3], "O66": [5.38, 5.88, 4.95], "O67": [2.07, 9.42, 2.02], "O68": [2.35, 6.92, 1.37], "O69": [2.64, 5.55, 3.83], "O70": [3.66, 2.33, 10.12], "O71": [8.97, 2.99, 10.47], "O72": [9.2, 0.17, 8.93], "O73": [9.46, 1.5, 3.8], "O74": [3.62, 7.45, 6.23], "O75": [7.02, 8.71, 9.83], "O76": [3.27, 2.56, 4.76], "O77": [5.43, 3.31, 5.74], "O78": [3.28, 1.29, 7.22], "O79": [8.42, 4.11, 4.71], "O80": [0.2, 5.95, 2.46], "O81": [8.19, 5.76, 9.53], "O82": [10.3, 8.76, 2.85], "O83": [5.84, 3.52, 2.98], "O84": [8.05, 9.89, 3.18], "O85": [5.15, 9.82, 5.7], "O86": [5.7, 1.45, 7.48], "O87": [7.44, 9.72, 7.21], "O88": [2.92, 5.02, 6.4], "O89": [0.59, 5.84, 5.43], "O90": [3.26, 0.96, 1.84], "Zr91": [4.24, 4.26, 4.19], "Zr92": [4.08, 6.97, 0.2], "Zr93": [8.42, 7.77, 2.87], "Zr94": [4.92, 5.83, 7.11], "Zr95": [7.63, 2.58, 3.56], "Zr96": [2.12, 1.52, 3.42], "Zr97": [1.18, 7.86, 2.78], "Zr98": [10.49, 2.47, 1.46], "Zr99": [7.51, 5.91, 5.24], "Zr100": [4.69, 1.32, 5.65], "Zr101": [6.97, 10.15, 1.22], "Zr102": [7.13, 9.82, 5.18], "Zr103": [10.48, 7.59, 5.98], "Zr104": [9.57, 2.16, 8.51], "Zr105": [4.47, 0.68, 8.89], "Zr106": [0.96, 4.65, 7.22], "Zr107": [4.93, 2.12, 1.46], "Zr108": [10.36, 4.63, 3.93], "Zr109": [2.13, 4.92, 1.82], "Zr110": [9.77, 5.38, 10.95], "Br111": [2.23, 2.4, 0.64]}}, "gap_in_hse06_ev": 5.45, "gap_in_r2scan_ev": 4.21, "levels": [{"charges": "+1/0", "above_valence_edge_in_hse06_ev": 1.96, "below_conduction_edge_in_hse06_ev": 3.49, "above_valence_edge_in_r2scan_ev": 1.07}, {"charges": "0/−1", "above_valence_edge_in_hse06_ev": 1.74, "below_conduction_edge_in_hse06_ev": 3.71, "above_valence_edge_in_r2scan_ev": 1.04}, {"charges": "+1/−1", "above_valence_edge_in_hse06_ev": 1.85, "below_conduction_edge_in_hse06_ev": 3.6, "above_valence_edge_in_r2scan_ev": 1.06}], "vertical_levels": [{"from_charge": "+1", "to_charge": "0", "above_valence_edge_in_hse06_ev": 4.22, "below_conduction_edge_in_hse06_ev": 1.23}, {"from_charge": "0", "to_charge": "+1", "above_valence_edge_in_hse06_ev": 0.18, "below_conduction_edge_in_hse06_ev": 5.27}, {"from_charge": "0", "to_charge": "−1", "above_valence_edge_in_hse06_ev": 3.18, "below_conduction_edge_in_hse06_ev": 2.27}, {"from_charge": "−1", "to_charge": "0", "above_valence_edge_in_hse06_ev": 0.61, "below_conduction_edge_in_hse06_ev": 4.84}], "u_by_charge_in_hse06_ev": {"0": -0.22}, "states_in_hse06": [{"charge": "+1", "unpaired_electrons": 0, "carriers": "on or beside the defect", "lowest_of_the_charges_tried_at_fermi_levels": "below 1.85 eV", "formation_energy_in_r2scan_ev": 2.32, "correction_included_in_hse06_ev": 0.36, "bonds_of_the_added_Br": "O at 1.80, Zr at 2.71, Zr at 2.90 Å", "new_bonds_between_anions": ["O59–Br111 at 1.81 Å"], "unpaired_electrons_tried_in_either_method": [0, 2], "starts": {"HSE06": 1, "r²SCAN": 18}, "largest_force_ev_per_angstrom": 0.028, "relaxed_positions_of_atoms_that_moved_over_0.15_angstrom": {"Al3": [6.25, 8.72, 7.98], "Al5": [7.51, 2.91, -0.52], "Al7": [9.19, 9.92, 7.5], "Al9": [6.14, 3.28, 7.32], "Al10": [4.89, 9.57, 2.07], "Al11": [1.81, 1.55, 8.86], "Al12": [5.46, 6.91, 3.44], "Al13": [10.34, 10.55, 10.42], "Al14": [8.46, 4.96, 7.91], "Al16": [9.79, 10.61, 2.9], "Al17": [2.44, 9.4, 0.3], "Al18": [4.07, 8.9, 5.09], "Al20": [1.75, 10.71, 6.6], "O21": [8.47, 7.2, 11.56], "O22": [9.4, 9.23, 5.78], "O23": [6.9, 4.88, 6.88], "O24": [3.08, -0.27, 5.16], "O25": [10.16, 8.51, 8.02], "O26": [4.6, 5.77, 2.29], "O27": [9.03, 6.25, 6.78], "O28": [6.89, 1.28, -0.76], "O29": [7.19, 1.48, 1.93], "O30": [6.3, 7.27, 7.04], "O31": [5.34, 0.14, 0.56], "O33": [2.07, 3.33, 8.58], "O36": [1.68, 9.1, 7.23], "O37": [4.04, 8.7, 0.79], "O38": [6.73, 1.36, 4.86], "O40": [4.47, 8.38, 3.47], "O41": [0.49, 4.19, 0.64], "O42": [9.3, 10.83, 1.13], "O43": [0.64, 9.23, 0.06], "O44": [4.6, 9.35, 8.25], "O45": [0.85, 0.65, 5.14], "O46": [6.48, 3.74, 0.6], "O48": [0.76, 3.64, 3.09], "O49": [7.7, 3.2, 8.3], "O50": [1.41, 7.9, 4.63], "O53": [9.3, 6.74, 4.3], "O54": [0.58, 1.17, 7.67], "O55": [0.89, 6.6, 7.8], "O56": [3.17, 4.96, 0.0], "O57": [2.68, 0.31, 9.83], "O58": [-0.09, 6.68, 10.26], "O59": [3.55, 3.37, 2.02], "O60": [6.63, 8.99, 1.82], "O62": [11.23, 1.53, 10.01], "O63": [7.02, 6.16, 2.86], "O64": [2.31, 8.12, 9.55], "O67": [2.17, 9.68, 2.2], "O70": [4.29, 2.43, 10.07], "O71": [9.04, 2.88, 10.38], "O72": [9.2, 0.13, 9.1], "O74": [3.56, 7.56, 6.13], "O75": [6.96, 8.67, 9.63], "O76": [3.27, 2.29, 4.46], "O77": [5.17, 3.34, 5.77], "O78": [3.14, 1.07, 7.41], "O79": [8.35, 4.25, 4.69], "O80": [0.1, 6.07, 2.49], "O82": [10.25, 8.87, 2.67], "O84": [8.26, 9.95, 3.47], "O85": [5.39, 9.88, 5.66], "O90": [4.47, 0.57, 2.86], "Zr92": [3.97, 6.83, 0.09], "Zr93": [8.33, 7.96, 2.87], "Zr96": [2.25, 0.69, 3.52], "Zr97": [1.06, 7.98, 2.7], "Zr99": [7.56, 6.14, 5.34], "Zr101": [7.38, 10.35, 0.47], "Zr102": [7.38, 10.0, 5.26], "Zr103": [10.55, 7.58, 6.16], "Zr104": [9.72, 2.1, 8.45], "Zr105": [4.67, 0.68, 9.05], "Zr107": [5.33, 2.03, 1.45], "Zr109": [1.96, 5.03, 1.83], "Zr110": [9.68, 5.53, 11.0], "Br111": [2.48, 2.14, 1.25]}}, {"charge": "0", "unpaired_electrons": 1, "carriers": "on or beside the defect", "formation_energy_in_r2scan_ev": 3.39, "bonds_of_the_added_Br": "O at 2.25, Zr at 2.70, Zr at 2.75, Zr at 2.81 Å", "atoms_with_most_spin": [{"atom": "Br111", "spin": 0.43}, {"atom": "O59", "spin": 0.41, "from_the_added_atom_angstrom": 2.3, "bonds": "Zr at 2.14, Zr at 2.17, Zr at 2.20, Br at 2.25 Å"}], "unpaired_electrons_tried_in_either_method": [1], "starts": {"HSE06": 1, "r²SCAN": 19}, "largest_force_ev_per_angstrom": 0.03, "relaxed_positions_of_atoms_that_moved_over_0.15_angstrom": {"Al3": [6.31, 8.72, 8.01], "Al5": [7.48, 2.77, -0.42], "Al8": [7.29, 7.07, 10.25], "Al10": [4.69, 9.55, 2.19], "Al11": [1.82, 1.55, 8.88], "Al12": [5.53, 7.04, 3.41], "Al14": [8.44, 4.93, 7.93], "Al15": [10.41, 1.57, 5.48], "Al17": [2.39, 9.38, 0.3], "Al18": [4.06, 8.89, 5.19], "Al19": [0.66, 8.03, 8.96], "Al20": [1.77, 10.7, 6.69], "O21": [8.5, 7.25, 11.53], "O23": [6.88, 4.85, 6.91], "O24": [3.06, -0.3, 5.28], "O25": [10.15, 8.51, 7.84], "O27": [9.0, 6.21, 6.76], "O28": [6.94, 1.1, -0.64], "O29": [7.07, 1.45, 2.05], "O30": [6.32, 7.26, 7.07], "O31": [5.24, 0.18, 0.75], "O33": [2.07, 3.34, 8.62], "O35": [9.18, 3.56, 2.41], "O36": [1.73, 9.15, 7.51], "O37": [3.96, 8.71, 0.84], "O38": [6.68, 1.34, 4.89], "O41": [0.52, 4.24, 0.62], "O42": [9.32, 10.84, 1.11], "O43": [0.64, 9.27, -0.08], "O45": [0.85, 0.57, 5.21], "O46": [6.48, 3.67, 0.69], "O48": [0.8, 3.66, 3.07], "O49": [7.66, 3.18, 8.39], "O50": [1.32, 7.9, 4.8], "O54": [0.59, 1.22, 7.66], "O56": [3.22, 4.94, 0.06], "O57": [2.71, 0.28, 9.82], "O58": [-0.03, 6.79, 10.04], "O59": [3.66, 3.58, 2.29], "O60": [6.35, 8.74, 1.93], "O61": [11.28, 0.94, 2.52], "O62": [11.16, 1.52, 9.97], "O63": [7.09, 6.1, 2.9], "O64": [2.37, 8.04, 9.6], "O67": [2.09, 9.65, 2.26], "O68": [2.23, 6.9, 1.46], "O70": [4.34, 2.43, 10.13], "O71": [9.03, 2.84, 10.41], "O73": [9.3, 1.31, 4.08], "O75": [6.95, 8.68, 9.68], "O76": [3.21, 2.29, 4.6], "O77": [5.17, 3.31, 5.84], "O78": [3.16, 1.09, 7.47], "O80": [0.01, 6.08, 2.47], "O83": [5.9, 3.61, 3.14], "O85": [5.41, 9.87, 5.66], "O89": [0.54, 5.69, 5.48], "O90": [4.38, 0.55, 3.04], "Zr91": [4.11, 4.16, 4.3], "Zr92": [4.02, 6.82, 0.2], "Zr96": [2.21, 0.72, 3.61], "Zr98": [10.63, 2.56, 1.37], "Zr99": [7.51, 6.08, 5.33], "Zr101": [7.24, 10.32, 0.9], "Zr102": [7.39, 10.02, 5.15], "Zr104": [9.69, 2.07, 8.47], "Zr105": [4.73, 0.65, 9.16], "Zr107": [5.17, 2.12, 1.61], "Zr110": [9.84, 5.68, 10.87], "Br111": [2.44, 1.99, 1.25]}}, {"charge": "−1", "unpaired_electrons": 0, "lowest_of_the_charges_tried_at_fermi_levels": "above 1.85 eV", "formation_energy_in_r2scan_ev": 4.43, "correction_included_in_hse06_ev": -0.16, "bonds_of_the_added_Br": "Zr at 2.66, Zr at 2.72, Zr at 2.76 Å", "unpaired_electrons_tried_in_either_method": [0], "starts": {"HSE06": 1, "r²SCAN": 10}, "largest_force_ev_per_angstrom": 0.026, "relaxed_positions_of_atoms_that_moved_over_0.15_angstrom": {"Al3": [6.31, 8.73, 7.99], "Al5": [7.46, 2.76, -0.41], "Al8": [7.29, 7.07, 10.22], "Al10": [4.59, 9.59, 2.19], "Al11": [1.8, 1.54, 8.85], "Al14": [8.43, 4.94, 7.92], "Al15": [10.39, 1.55, 5.48], "Al18": [4.06, 8.92, 5.2], "Al19": [0.66, 8.04, 8.93], "Al20": [1.77, 10.71, 6.66], "O21": [8.5, 7.3, 11.49], "O23": [6.88, 4.86, 6.9], "O24": [3.06, -0.28, 5.26], "O25": [10.15, 8.52, 7.82], "O26": [4.72, 6.11, 2.18], "O27": [8.99, 6.21, 6.76], "O28": [6.94, 1.08, -0.63], "O29": [7.0, 1.46, 2.07], "O30": [6.33, 7.27, 7.04], "O31": [5.2, 0.21, 0.77], "O33": [2.06, 3.34, 8.6], "O35": [9.2, 3.49, 2.42], "O36": [1.73, 9.16, 7.49], "O37": [3.93, 8.73, 0.81], "O38": [6.67, 1.37, 4.89], "O41": [0.53, 4.26, 0.6], "O42": [9.3, 10.83, 1.09], "O43": [0.64, 9.3, -0.12], "O44": [4.66, 9.38, 8.23], "O45": [0.84, 0.57, 5.19], "O46": [6.46, 3.67, 0.7], "O48": [0.82, 3.67, 3.05], "O49": [7.63, 3.18, 8.4], "O50": [1.29, 7.9, 4.83], "O52": [9.14, 1.13, 6.67], "O54": [0.58, 1.22, 7.62], "O57": [2.72, 0.23, 9.7], "O58": [-0.03, 6.82, 10.01], "O59": [3.74, 3.73, 2.38], "O60": [6.26, 8.72, 1.98], "O61": [11.24, 0.97, 2.53], "O62": [11.1, 1.52, 9.9], "O63": [7.14, 6.12, 2.87], "O64": [2.36, 8.04, 9.58], "O67": [2.11, 9.63, 2.27], "O68": [2.22, 6.86, 1.44], "O70": [4.34, 2.43, 10.11], "O71": [9.01, 2.85, 10.41], "O73": [9.24, 1.22, 4.11], "O74": [3.53, 7.58, 6.24], "O75": [6.92, 8.68, 9.66], "O76": [3.19, 2.32, 4.6], "O77": [5.17, 3.33, 5.82], "O78": [3.15, 1.12, 7.42], "O80": [-0.08, 6.12, 2.47], "O83": [5.96, 3.67, 3.15], "O85": [5.43, 9.89, 5.61], "O89": [0.54, 5.67, 5.47], "O90": [4.36, 0.59, 3.06], "Zr91": [4.12, 4.23, 4.29], "Zr92": [4.03, 6.83, 0.2], "Zr96": [2.2, 0.78, 3.6], "Zr98": [10.66, 2.55, 1.32], "Zr99": [7.49, 6.09, 5.31], "Zr101": [7.18, 10.33, 0.98], "Zr102": [7.42, 10.07, 5.11], "Zr105": [4.73, 0.66, 9.16], "Zr107": [5.07, 2.19, 1.65], "Zr110": [9.86, 5.71, 10.86], "Br111": [2.4, 1.88, 1.18]}}]}